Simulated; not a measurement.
{"formula": "Pd14SnTe", "space_group": "P4/mmm", "property": "Mössbauer parameters", "of": {"nucleus": "119Sn"}, "method": {"name": "r²SCAN", "program": "dft", "known_error": "In our tests its isomer shifts missed 27 measured ones by 0.12 mm/s on average, and its splittings were typically a quarter off, and too large for tin(II)."}, "notes": ["The parameters are for atoms at rest. Velocities are for the γ ray of 23.87 keV. The splitting has the sign of eQVzz, for the excited level's tabulated quadrupole moment Q of −132 mb (Stone, IAEA, INDC(NDS)-0833, 2021).", "The isomer shift is against CaSnO₃ or SnO₂, from the density at the nucleus by a straight line that is fitted to the measured shifts of 27 sites. How well it ranks similar crystals hasn't been tested.", "Spin–orbit coupling is left out, which can move the gradients at and beside Sn and Te. In our tests it moved some heavy elements' by next to nothing, and Bi's in Bi₂Se₃ by over half."], "structure": {"cell": {"a": 5.739, "c": 7.569}, "sites": [["Pd", "1a", 0, 0, 0], ["Pd", "1c", 0.5, 0.5, 0], ["Pd", "2e", 0, 0.5, 0.5], ["Pd", "2f", 0, 0.5, 0], ["Pd", "8r", 0.2495, 0.2495, 0.2489], ["Sn", "1b", 0, 0, 0.5], ["Te", "1d", 0.5, 0.5, 0.5]], "relaxed_in": "r²SCAN", "starting_structure": "a calculated one from the Alexandria database"}, "values": {"sites": {"Sn": {"isomer_shift_mm_per_s": 1.48, "quadrupole_splitting_mm_per_s": 0.3, "Vzz_1e21_V_per_m2": -3.57, "asymmetry": 0, "Vzz_axis": "along c"}}}, "ground_state": {"method": "r²SCAN", "program": "dft", "energy_above_hull_meV_per_atom": 30, "magnetic_order": "none"}, "notes_on_the_results": {"notes": ["By Löwdin's projections, Sn's valence shell holds 1.33 s and 2.55 p electrons, of which the p orbital along the axis of Vzz holds 0.87 electrons, and the two across it 0.84 each on average. These counts move charge from anions to cations, so they compare only between sites with like neighbours, and to about 0.03 electron. In our tests an imbalance of under 0.2 electron followed the gradient poorly. In a few test crystals an s electron was worth about +3.6 mm/s of shift, and a p electron −0.4."]}, "run_times": {"this_property": ["r²SCAN single point with electric field gradients (16 atoms, 768 k-points): 30 s on 16 vCPUs (Intel Xeon).", "r²SCAN single point with electric field gradients (16 atoms, 360 k-points): 68 s on 4 vCPUs (Intel Xeon).", "r²SCAN single point (16 atoms, 864 k-points): 48 s on 16 vCPUs (Intel Xeon).", "Together these used 25 vCPU-minutes."]}}